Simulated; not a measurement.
{"formula": "TiFeNiPt", "space_group": "Pmmm", "property": "orbital make-up of the electronic states", "method": {"name": "r²SCAN, with Löwdin's projections of the states", "program": "our DFT code", "known_error": "In our tests on 61 crystals, our DFT code and VASP agreed within 0.05 eV on a centre and 1 point on a share nine times in ten, but another choice of orbitals often changes a share by 10 to 60% of itself, and typically moves a centre by 0.1 eV, or by 0.3 for an early metal's d and 0.7 for a metal's p."}, "notes": ["Our DFT code projects the states on free atoms' orbitals, made orthogonal by Löwdin's method, and our own script averages over energy, so counts and shares are approximate.", "A shell's centre is the mean energy of the middle 80% of its filled states, over all its element's atoms, and its marks are the means around their 10% and 90% points. Its count includes its share of the bonds, so a formally empty shell has one too.", "Energies are from the Fermi level, and states are counted down to −12 eV, or −17 for Ti 3d. A shell may have gaps between its marks, so its centre is a mean and needn't be a level. Weight in a distant band can pull a mark far out, and the centre too.", "Densities of states are of both spins, and are converged to about 5%, except beside narrow peaks and in dips. Those at the Fermi level are averaged over about 0.1 eV, so beside a steep edge they take in its tail.", "The rest of the states lies in shells that aren't named, such as most elements' outer s, or in no orbital, as between the atoms. Most metals' empty p shells aren't projected on, so their neighbours' counts and shares take in part of that weight.", "These states are calculated without spin–orbit coupling, which would split Pt 5d.", "The remaining notes are on the crystal's structure and ground state.", "r²SCAN puts the magnetic metals Cr, Fe and Co too low in energy beside many of their compounds, so one that has been made can seem unstable, most of all where that element is among its competing phases.", "r²SCAN can give a metal moments that are too large, or that the real one lacks, and can choose the wrong order."], "values": {"filled_shells": {"Ti 3d": {"electrons_per_atom": 2.9, "centre_eV": -2.74, "lower_mark_eV": -5.6, "upper_mark_eV": -0.7}, "Fe 3d": {"electrons_per_atom": 6.7, "centre_eV": -2.88, "lower_mark_eV": -5.1, "upper_mark_eV": -0.9}, "Ni 3d": {"electrons_per_atom": 8.8, "centre_eV": -2.27, "lower_mark_eV": -4.3, "upper_mark_eV": -1.2}, "Pt 5d": {"electrons_per_atom": 8.9, "centre_eV": -4.55, "lower_mark_eV": -5.9, "upper_mark_eV": -2.0}}, "states_at_the_fermi_level_per_eV_per_atom": 0.34, "mean_states_per_eV_per_atom_in_ranges_from_the_fermi_level": {"−1.5 to 0 eV": 0.83, "−0.3 to 0 eV": 0.3, "0 to 0.3 eV": 0.49, "0 to 1.5 eV": 1.02}, "shares_at_the_fermi_level_percent": {"Fe 3d": 36, "Ti 3d": 28, "Ni 3d": 19, "Pt 5d": 6, "the rest": 10}, "states_at_the_fermi_level_per_eV_per_atom_of_its_element": {"Ti 3d": 0.38, "Fe 3d": 0.49, "Ni 3d": 0.26, "Pt 5d": 0.087}}, "structure": {"cell": {"a": 3.702, "b": 3.727, "c": 3.797}, "sites": [["Ti", "1a", 0, 0, 0], ["Fe", "1f", 0.5, 0.5, 0], ["Ni", "1d", 0.5, 0, 0.5], ["Pt", "1g", 0, 0.5, 0.5]], "relaxed_in": "r²SCAN", "starting_structure": "a calculated one from the Alexandria database"}, "ground_state": {"method": "r²SCAN", "program": "our DFT code", "energy_above_hull_meV_per_atom": 30, "magnetic_order": "ferrimagnetic"}, "notes_on_the_results": {"notes": ["Within 1.5 eV of the Fermi level the density of states, per eV and atom and averaged over about 0.1 eV, is highest (1.64) at −1.30 eV. Within 1.5 eV of the Fermi level it is lowest (0.30) at −0.10 eV."]}, "run_times": {"this_property": ["Our DFT code, r²SCAN single point with density of states (4 atoms, 900 k-points, 5,508-point k-mesh for the density of states, spin-polarised): 30 s on 16 vCPUs (AMD EPYC)."]}}